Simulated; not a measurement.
{"formula": "Cs3TaCl7", "space_group": "P4/mbm", "property": "electric field gradients and quadrupole couplings", "method": {"name": "r²SCAN+rVV10", "program": "dft", "known_error": "In our tests on 74 crystals, none a known magnet or with a U, 83 quadrupole couplings lay typically 10% from the measured ones, but small ones can be far off, and in four salts with nearly degenerate d orbitals Fe's Mössbauer splittings were mostly 1.6 to 3 times too large."}, "notes": ["The gradients are for atoms at rest. Vzz is the tensor's principal value of largest size. A coupling is the size of eQVzz/h, for the isotope's tabulated quadrupole moment Q (Stone, IAEA, INDC(NDS)-0833, 2021). A site's number counts its element's sites in the structure's order.", "Spin–orbit coupling is left out, which can move the gradients at and beside Ta. In our tests it moved some heavy elements' by next to nothing, and Bi's in Bi₂Se₃ by over half.", "The gradients are those of the magnetic state, whose order, uneven filling of the orbitals or slight distortion can give a site a gradient or an asymmetry that the structure's symmetry forbids. Where it makes a site's atoms differ, the largest is given. An NQR line leaves out the hyperfine field of that order, which would split it.", "The remaining notes are on the crystal's structure and ground state.", "Without a U, the gap in r²SCAN+rVV10 of a compound with moments on an open d shell can be several times too narrow.", "The magnetic orders were compared without spin–orbit coupling, which is strong on Ta, and can change which is lowest.", "r²SCAN+rVV10 can choose the wrong magnetic order, or give one to a crystal that really has none."], "caution": "The crystal's structure or ground state is in some doubt; see the notes after the results.", "values": {"sites": {"Cs1": {"Vzz_1e21_V_per_m2": -5.98, "asymmetry": 0.0, "isotope": "133Cs", "quadrupole_coupling_size_MHz": 0.496, "highest_NQR_line_MHz": 0.106}, "Cs2": {"Vzz_1e21_V_per_m2": 0.54, "asymmetry": 0.59, "isotope": "133Cs", "quadrupole_coupling_size_MHz": 0.045, "highest_NQR_line_MHz": 0.009}, "Ta": {"Vzz_1e21_V_per_m2": 29.4, "asymmetry": 0.06, "isotope": "181Ta", "quadrupole_coupling_size_MHz": 2253, "highest_NQR_line_MHz": 483}, "Cl1": {"Vzz_1e21_V_per_m2": 0.117, "asymmetry": 0.0, "Vzz_axis": "along c (towards a neighbouring Cs)", "isotope": "35Cl", "quadrupole_coupling_size_MHz": 0.231, "highest_NQR_line_MHz": 0.116}, "Cl2": {"Vzz_1e21_V_per_m2": 7.85, "asymmetry": 0.68, "Vzz_axis": "at right angles to c (towards a neighbouring Ta)", "isotope": "35Cl", "quadrupole_coupling_size_MHz": 15.5, "highest_NQR_line_MHz": 8.33}, "Cl3": {"Vzz_1e21_V_per_m2": 8.19, "asymmetry": 0.16, "Vzz_axis": "towards a neighbouring Ta", "isotope": "35Cl", "quadrupole_coupling_size_MHz": 16.2, "highest_NQR_line_MHz": 8.12}}}, "structure": {"cell": {"a": 10.021, "c": 7.133}, "sites": [["Cs", "2a", 0, 0, 0], ["Cs", "4h", 0.1775, 0.6775, 0.5], ["Ta", "2d", 0, 0.5, 0], ["Cl", "2b", 0, 0, 0.5], ["Cl", "4g", 0.1708, 0.6708, 0], ["Cl", "8k", 0.3801, 0.8801, 0.2375]], "relaxed_in": "r²SCAN+rVV10", "starting_structure": "a calculated one from the Alexandria database"}, "ground_state": {"method": "r²SCAN+rVV10", "program": "dft", "energy_above_hull_meV_per_atom": 36, "magnetic_order": "ferromagnetic", "kind_of_order_is_decided_in_this_method": false}, "notes_on_the_results": {"notes": ["By Löwdin's projections, Cl1's p orbital along the axis of Vzz holds 1.85 electrons, and the two across it 1.86 each on average; Cl2's p orbital along the axis of Vzz holds 1.71 electrons, and the two across it 1.84 each on average; Cl3's p orbital along the axis of Vzz holds 1.70 electrons, and the two across it 1.84 each on average. These counts move charge from anions to cations, so they compare only between sites with like neighbours, and to about 0.03 electron. In our tests an imbalance of under 0.2 electron followed the gradient poorly.", "The remaining notes are on the crystal's structure and ground state.", "The magnetic order is undecided, since the lowest states are too close to rank with confidence. The spins lie 7.1 Å or more apart and hardly couple, so they would be paramagnetic at all but the lowest temperatures.", "The gap depends on the order: in r²SCAN+rVV10 and on the same k-points, another state, with opposed spins and no net moment, has a gap that is 0.13 eV wider."]}, "run_times": {"this_property": ["r²SCAN+rVV10 single point with electric field gradients (22 atoms, 72 k-points, spin-polarised): 66 s on 16 vCPUs (Intel Xeon).", "r²SCAN+rVV10 single point (22 atoms, 72 k-points, spin-polarised): 58 s on 16 vCPUs (Intel Xeon).", "Together these used 33 vCPU-minutes."]}}